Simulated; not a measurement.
{"formula": "Sr2AuGa2", "space_group": "C2/m", "property": "electric field gradients and quadrupole couplings", "method": {"name": "r²SCAN", "program": "dft", "known_error": "These runs use's own PAW data, which differ from the ground state's."}, "notes": ["The gradients are for atoms at rest. Vzz is the tensor's principal value of largest size. A coupling is the size of eQVzz/h, for the isotope's tabulated quadrupole moment Q (Stone, IAEA, INDC(NDS)-0833, 2021). A site's number counts its element's sites in the structure's order.", "Spin–orbit coupling is left out, which can move the gradients at and beside Au. In our tests it moved some heavy elements' by next to nothing, and Bi's in Bi₂Se₃ by over half."], "caution": "Some of these results are doubtful; see the notes after them.", "structure": {"cell": {"a": 11.552, "b": 4.58, "c": 11.585, "beta": 115.65}, "sites": [["Sr", "4i", 0.0971, 0, 0.3883], ["Sr", "4i", 0.2928, 0, 0.8511], ["Au", "4i", 0.4296, 0, 0.1799], ["Ga", "4i", 0.044, 0, 0.921], ["Ga", "4i", 0.3948, 0, 0.3934]], "relaxed_in": "r²SCAN", "starting_structure": "a calculated one from the Alexandria database"}, "values": {"sites": {"Sr1": {"Vzz_1e21_V_per_m2": 2.07, "asymmetry": 0.41, "isotope": "87Sr", "quadrupole_coupling_size_MHz": 15.3, "highest_NQR_line_MHz": 2.51}, "Sr2": {"Vzz_1e21_V_per_m2": 2.69, "asymmetry": 0.77, "isotope": "87Sr", "quadrupole_coupling_size_MHz": 19.8, "highest_NQR_line_MHz": 3.14}, "Au": {"Vzz_1e21_V_per_m2": 36.2, "asymmetry": 0.31, "Vzz_axis": "at 88° to its shortest bond (to Ga)", "isotope": "197Au", "quadrupole_coupling_size_MHz": 479, "highest_NQR_line_MHz": 243}, "Ga1": {"Vzz_1e21_V_per_m2": 6.09, "asymmetry": 0.69, "isotope": "69Ga", "quadrupole_coupling_size_MHz": 25.2, "highest_NQR_line_MHz": 13.5}, "Ga2": {"Vzz_1e21_V_per_m2": -5.61, "asymmetry": 0.55, "isotope": "69Ga", "quadrupole_coupling_size_MHz": 23.2, "highest_NQR_line_MHz": 12.2}}}, "ground_state": {"method": "r²SCAN", "program": "dft", "energy_above_hull_meV_per_atom": 82, "magnetic_order": "none"}, "notes_on_the_results": {"notes": ["By Löwdin's projections in the DFT code, Au's d orbitals hold 9.62 electrons, and dxy + dx²−y² − (dxz + dyz)/2 − dz² is −0.06, with z along the axis of Vzz. These counts move charge from anions to cations, so they compare only between sites with like neighbours, and to about 0.03 electron. A positive imbalance makes Vzz more positive, but uneven p orbitals, which aren't counted, often outweigh it.", "The gradient at Au is less sure than the known error says. Those of linear gold(I) were 11 to 38% too small, and those of square-planar gold(III) up to 1.9 mm/s off, most of all where the measured one is near zero.", "At Sr1, Sr2, Ga1 and Ga2, a coarser mesh of k-points may change the gradient by up to a quarter, or by 0.04 × 10²¹ V/m² where it is small."]}, "run_times": {"this_property": ["r²SCAN single point with electric field gradients (10 atoms, 1,512 k-points): 74 s on 16 vCPUs (Intel Xeon).", "r²SCAN single point with electric field gradients on a coarser k-mesh as a check (10 atoms, 800 k-points): 3.3 min on 4 vCPUs (Intel Xeon).", "r²SCAN single point (10 atoms, 384 k-points): 20 s on 16 vCPUs (AMD EPYC).", "Together these used 38 vCPU-minutes."]}}